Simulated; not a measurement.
{"formula": "Zr4FeAl", "space_group": "P4/mcc", "property": "magnetic ordering temperature, exchange couplings and magnons", "method": {"name": "r²SCAN linear response, with a classical Monte Carlo", "program": "The DFT code and UppASD 6.0.2"}, "notes": ["The spins are turned slightly, with all the electrons free to relax, and the energy is mapped on E = −Σ J e·e over pairs of unit vectors, so a positive J favours parallel spins.", "The Curie–Weiss temperature is much rougher than an ordering temperature, and can have the wrong sign where couplings compete.", "A coupling's neighbours are the number of such pairs that an atom of its first site has, on average.", "The remaining notes are on the crystal's structure and ground state.", "r²SCAN puts the magnetic metals Cr, Fe and Co too low in energy beside many of their compounds, so one that has been made can seem unstable, most of all where that element is among its competing phases.", "r²SCAN can give a metal moments that are too large, or that the real one lacks, and can choose the wrong order."], "caution": "Some of these results are doubtful; see the notes after them.", "values": {"neel_temperature_K": 291, "mean_field_temperature_K": 616, "curie_weiss_temperature_K": 556, "model_keeps_the_order": true, "magnon_bandwidth_meV": 462, "fastest_magnon_speed_km_per_s": null, "mean_spins_with_what_they_induce_μB": {"Fe": 1.13}, "chief_couplings": [{"pair": "Fe–Fe", "distance_Å": 2.68, "neighbours": 2, "spins": "parallel", "J_meV": 59.3}, {"pair": "Fe–Fe", "distance_Å": 5.36, "neighbours": 2, "spins": "parallel", "J_meV": 10.6}, {"pair": "Fe–Fe", "distance_Å": 6.72, "neighbours": 4, "spins": "opposed", "J_meV": -8.1}, {"pair": "Fe–Fe", "distance_Å": 7.23, "neighbours": 8, "spins": "opposed", "J_meV": 1.3}, {"pair": "Fe–Fe", "distance_Å": 8.59, "neighbours": 8, "spins": "opposed", "J_meV": 1.9}]}, "structure": {"cell": {"a": 6.716, "c": 5.357}, "sites": [["Zr", "8m", 0.1493, 0.3305, 0], ["Fe", "2a", 0, 0, 0.25], ["Al", "2c", 0.5, 0.5, 0.25]], "relaxed_in": "r²SCAN", "starting_structure": "a calculated one from the Alexandria database"}, "ground_state": {"method": "r²SCAN", "program": "dft", "energy_above_hull_meV_per_atom": 81, "magnetic_order": "antiferromagnetic", "kind_of_order_is_decided_in_this_method": false}, "notes_on_the_results": {"notes": ["In this calculation it is a metal. The moment on Zr (0.41 μB) counts as induced, and not as a spin. Induced moments are by Hirshfeld's partitioning.", "All of one atom's couplings add up to: Fe +159 meV. In such a sum each counts as positive where it favours this order. The model fades them out between 12 and 24 Å, and each sum is of the faded ones, though the chief couplings are given whole. In the model, parallel spins lie 7.7 meV per spin above this order, with the structure held.", "In the model this order is stable against every small turn, so no spiral, canting or other order lies lower.", "Moments this small change their size as they turn, which the model leaves out, so the temperatures may be wrong by a factor of two or more.", "The magnons are from linear spin-wave theory without anisotropy. The long waves' speed in the slowest direction couldn't be settled. The higher magnons would be broadened by the electrons' spin flips. The model holds these small moments at a fixed size, so its magnons may be far off.", "The response is on a k-mesh of 250 points, with a smearing of 0.1 eV.", "A metal's distant couplings converge slowly. In our test on 142 metals of up to 16 atoms, by the force theorem, a k-mesh 1.5 times as fine, with the couplings faded out by 36 Å, changed the mean-field temperature by a median 1%. It changed those stiffnesses and magnon speeds that we would give as values by a median 3%, and one in ten by over 14%, and it reversed the order's stability against small turns in 9 of the metals.", "With all its spins parallel, the crystal lies 2.8 meV per spin above this order in r²SCAN, which is far less than in the model. The long magnons' speed rests on that energy, so the model's, 30 km/s, isn't given as a value.", "The remaining notes are on the crystal's structure and ground state.", "The magnetic order is undecided, since the lowest states are too close to rank with confidence."]}, "run_times": {"this_property": ["r²SCAN single point (24 atoms, 45 k-points, spin-polarised, light settings): 18 s on 4 vCPUs (AMD EPYC).", "r²SCAN single point with exchange couplings (24 atoms, 250 k-points, spin-polarised): 29 min on 16 vCPUs (Intel Xeon).", "UppASD, classical Heisenberg Monte Carlo temperature scan with the model's ground state and spin waves (4 spins and 936 couplings per cell, supercells of some thousands of spins): 4.3 min on 2 vCPUs (AMD EPYC).", "Together these used 7.9 vCPU-hours."]}}